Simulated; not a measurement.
{"material": "amorphous SiO₂/largely crystalline HfO₂ with an oxide layer of 75% Nb and 25% Be", "family": "dipole layers between amorphous silica and largely crystalline hafnia", "design": {"dopant": "Nb", "codopant": "Be", "share": 25}, "added_cations_1e14_per_cm2": {"Be": 1.81, "Nb": 5.44}, "method": "Learned potentials made this structure. NEP89 quenched the two films, and PET-MAD relaxed them, and then, with every mass set to 25 u, melted the middle of the stack at 5000 K, held it at 3200 K for 4.5 ps, cooled it to 1400 K in 9 ps and then to 100 K, and relaxed it. r²SCAN at 500 eV (PAW, Γ point, dipole correction) then relaxed it for up to 12 steps, towards 0.12 eV/Å. Atoms tagged 0 stayed where the potentials put them, and those tagged 2 moved as one body. The undoped stacks' and crystalline oxides' values were calculated beforehand in the DFT code, with the same PAW files. A threshold shift is the vacuum step of a blank, which is the same stack with a layer of HfO₂, less this stack's.", "check_against_measurements": "This method missed its check: for six elements, differences between mean shifts were 0.32 V off, where 0.25 was allowed and predicting no change gives 0.44. That supports a large change's direction, and not its size. The other quantities are unchecked. No measured shift was compared for Be. No measured shift was compared for Nb.", "limits": "There is no silicon channel, gate metal or fixed charge, and the layer was put at the interface by hand. The potentials have no explicit long-range electrostatics. PET-MAD's energies favour large dipoles more than r²SCAN's do, so it probably exaggerates differences between layers. The slab's free faces can set its gap. The melt's height is fixed by an assumed volume for each oxide, which the added thickness mostly repeats.", "note": "This is one small glass. Its step scatters from glass to glass by 0.6 to 1.2 V, depending on the layer, so only the mean of many is a prediction. A state's shares are as the DFT code divides it among the atoms, and another division would give other shares.", "zero_of_the_shifts": "The blank only adds HfO₂ to HfO₂, which should shift nothing, yet its vacuum step lies 0.26 ± 0.05 V from that of the stack with no layer, for an unknown cause. So the zero of these shifts is unsure by about that much, and those from the blank were mostly more negative than the measured ones. This layer's mean shift is negative from the blank and positive from the stack with no layer, so the calculation doesn't show which way it moves a threshold.", "threshold_shift_of_all_cells_V": {"mean": -0.161, "standard_error": 0.064, "cells": 128, "mean_from_the_stack_with_no_layer": 0.104}, "r2SCAN": {"vacuum_step_hafnia_less_silica_eV": -2.153, "slab_gap_eV": 3.382, "highest_filled_state_shares": {"Si": 0.03, "O": 0.96, "Hf": 0.01, "Nb": 0.01, "Be": 0.0}, "lowest_empty_state_shares": {"Si": 0.0, "O": 0.32, "Hf": 0.04, "Nb": 0.63, "Be": 0.0}, "threshold_shift_V": 0.76, "largest_force_left_eV_per_angstrom": 0.532, "dopants": {"Be": {"effective_coordination_number": 3.79, "oxygen_bond_angstrom": 1.629, "share_of_its_oxygens_on_Si": 0.25, "share_of_its_oxygens_on_Hf": 0.5}, "Nb": {"effective_coordination_number": 4.53, "oxygen_bond_angstrom": 1.912, "share_of_its_oxygens_on_Si": 0.17, "share_of_its_oxygens_on_Hf": 0.67}}, "Si_O_Si_bridges": 42, "oxygens_on_one_Si": 12, "O_O_bonds": 0}, "structure_from_the_learned_potentials": {"cell_angstrom": [10.5, 10.5, 29.0], "elements": "Si O O O O O O O O O Si Si O Si O O O O O Si O O Si Si Si O O Si O O O O O Si Si Si Si O O O Si O Si O O Si O Si O O O O O O O Si Si O O Si O Si Si O O Si O O O O O Si Hf Hf O Hf Hf O O O Hf O Hf O O O O O O O O O O O Hf Hf O O O O O O O O O O O Hf O O O Hf O Hf Hf O Hf O O Hf O Hf Hf O O Hf O O Hf O O Hf Hf O Hf O O O Hf O Hf O O Hf O O O O O O O O O O O O Nb O O Be Nb O Nb O Nb Be O Nb Nb", "tags": "0100100000001111101000011001101000111101010101101010101100100110000111101112121222122222222111221122211212211212121112121222111221112121111212211111111111111111111111111", "positions_angstrom": [[1.001, 0.464, 6.123], [0.724, 9.476, 10.097], [0.733, 9.462, 5.496], [10.414, 1.648, 5.781], [2.621, 9.245, 11.892], [9.079, 9.995, 8.46], [3.467, 5.588, 7.335], [7.79, 6.24, 5.135], [2.524, 7.428, 5.51], [0.857, 7.606, 7.448], [3.625, 1.691, 6.586], [9.263, 5.832, 5.718], [6.905, 5.129, 14.703], [4.13, 9.726, 11.66], [10.325, 4.827, 16.795], [5.353, 4.683, 10.404], [6.898, 6.527, 11.616], [1.061, 4.887, 7.684], [8.48, 0.751, 11.961], [0.24, 6.236, 8.078], [2.949, 3.075, 7.073], [9.174, 3.035, 7.814], [0.988, 7.881, 5.845], [6.853, 4.976, 10.96], [10.113, 3.984, 12.879], [4.939, 6.402, 5.187], [7.831, 2.153, 5.757], [9.126, 1.775, 10.931], [0.032, 6.364, 9.664], [4.55, 7.909, 7.267], [4.947, 2.144, 9.772], [6.599, 3.22, 7.814], [0.977, 0.293, 7.729], [2.572, 4.368, 7.947], [1.438, 4.691, 17.073], [0.042, 10.485, 9.027], [0.422, 6.275, 11.229], [7.389, 8.983, 10.297], [10.41, 6.859, 5.125], [5.253, 8.55, 11.936], [3.802, 6.824, 6.302], [7.924, 2.285, 9.97], [9.294, 2.764, 6.191], [7.829, 4.786, 9.65], [5.089, 1.95, 5.919], [6.331, 7.904, 10.888], [3.017, 3.993, 9.438], [7.906, 3.385, 8.792], [9.914, 2.915, 11.732], [3.947, 0.714, 7.82], [0.213, 10.05, 12.824], [9.305, 6.053, 7.342], [10.295, 1.3, 9.91], [6.349, 5.993, 7.297], [1.885, 5.596, 11.337], [4.275, 3.485, 10.338], [7.565, 9.588, 8.791], [6.233, 4.165, 5.36], [0.502, 7.696, 11.932], [6.339, 5.727, 5.69], [6.504, 0.295, 8.565], [4.989, 0.699, 9.054], [0.996, 9.21, 11.698], [2.498, 0.951, 5.675], [7.126, 8.416, 7.772], [6.422, 2.822, 6.228], [9.533, 4.225, 5.465], [9.873, 5.427, 12.147], [5.586, 7.286, 9.579], [3.712, 3.269, 11.836], [4.415, 10.138, 10.127], [5.906, 7.376, 8.002], [1.782, 10.286, 19.519], [8.725, 8.773, 19.482], [8.935, 0.232, 18.523], [8.842, 7.022, 23.446], [5.302, 8.814, 19.566], [1.839, 8.277, 21.862], [2.303, 10.383, 17.561], [1.842, 0.302, 22.057], [3.591, 9.689, 22.346], [5.341, 8.277, 21.864], [5.427, 2.199, 19.878], [0.094, 5.873, 23.87], [3.591, 3.066, 23.817], [8.842, 5.55, 22.06], [0.092, 8.312, 23.819], [5.34, 3.026, 21.86], [7.087, 3.065, 23.816], [7.091, 8.315, 23.821], [3.593, 0.626, 23.87], [6.861, 0.55, 14.008], [1.948, 8.234, 18.751], [7.235, 1.729, 20.28], [3.592, 4.438, 22.346], [0.092, 9.687, 22.348], [7.582, 3.001, 16.101], [7.401, 4.589, 20.122], [0.092, 3.064, 23.815], [7.09, 0.625, 23.875], [1.842, 3.027, 21.861], [8.922, 2.854, 18.258], [3.292, 1.746, 19.281], [3.592, 5.875, 23.873], [9.177, 6.798, 19.256], [8.841, 8.277, 21.864], [5.343, 0.301, 22.056], [7.38, 7.239, 14.103], [4.327, 7.045, 19.599], [5.34, 5.552, 22.057], [4.655, 10.307, 15.525], [7.091, 9.688, 22.35], [3.729, 6.094, 13.695], [1.843, 7.022, 23.444], [9.179, 1.964, 19.989], [0.685, 1.519, 19.816], [6.23, 9.04, 16.439], [8.84, 0.301, 22.061], [9.062, 6.461, 14.897], [5.342, 1.772, 23.444], [7.838, 8.802, 15.29], [8.841, 1.773, 23.446], [5.341, 7.022, 23.446], [7.09, 5.876, 23.87], [3.347, 4.458, 20.277], [2.718, 4.652, 12.769], [5.566, 7.526, 15.199], [0.092, 0.625, 23.871], [1.843, 1.774, 23.444], [6.996, 8.386, 18.165], [10.338, 4.077, 20.077], [2.503, 6.688, 19.883], [7.09, 4.438, 22.345], [0.019, 9.489, 20.229], [0.092, 4.438, 22.345], [3.53, 9.656, 20.308], [4.445, 9.039, 17.674], [7.175, 4.046, 12.203], [1.887, 3.249, 19.535], [1.844, 5.552, 22.054], [8.825, 10.161, 13.56], [3.588, 8.316, 23.816], [8.841, 3.027, 21.862], [4.11, 0.72, 17.448], [2.804, 7.909, 16.1], [7.108, 9.41, 20.362], [5.359, 0.409, 19.004], [5.624, 3.078, 18.101], [4.367, 0.482, 12.683], [9.188, 3.726, 14.186], [2.295, 5.248, 15.839], [1.716, 5.454, 18.517], [1.745, 3.178, 17.53], [5.613, 3.072, 14.224], [4.834, 5.249, 16.544], [1.109, 3.887, 13.487], [8.392, 1.312, 16.948], [9.285, 0.719, 15.496], [8.109, 8.494, 12.81], [6.694, 4.008, 13.605], [5.73, 3.635, 16.298], [7.771, 5.223, 17.366], [5.213, 1.117, 14.244], [4.398, 2.214, 16.037], [3.793, 6.522, 15.495], [2.782, 8.744, 17.446], [6.738, 0.529, 16.803], [8.744, 4.841, 15.675], [8.74, 4.995, 18.992]]}, "structure_after_r2SCAN": {"cell_angstrom": [10.5, 10.5, 29.0], "elements": "Si O O O O O O O O O Si Si O Si O O O O O Si O O Si Si Si O O Si O O O O O Si Si Si Si O O O Si O Si O O Si O Si O O O O O O O Si Si O O Si O Si Si O O Si O O O O O Si Hf Hf O Hf Hf O O O Hf O Hf O O O O O O O O O O O Hf Hf O O O O O O O O O O O Hf O O O Hf O Hf Hf O Hf O O Hf O Hf Hf O O Hf O O Hf O O Hf Hf O Hf O O O Hf O Hf O O Hf O O O O O O O O O O O O Nb O O Be Nb O Nb O Nb Be O Nb Nb", "tags": "0100100000001111101000011001101000111101010101101010101100100110000111101112121222122222222111221122211212211212121112121222111221112121111212211111111111111111111111111", "positions_angstrom": [[1.001, 0.464, 6.123], [0.792, 9.432, 10.034], [0.733, 9.462, 5.496], [10.414, 1.648, 5.781], [2.748, 9.19, 11.822], [9.079, 9.995, 8.46], [3.467, 5.588, 7.335], [7.79, 6.24, 5.135], [2.524, 7.428, 5.51], [0.857, 7.606, 7.448], [3.625, 1.691, 6.586], [9.263, 5.832, 5.718], [7.189, 5.018, 14.771], [4.238, 9.713, 11.627], [10.859, 4.494, 16.37], [5.326, 4.672, 10.489], [6.952, 6.525, 11.616], [1.061, 4.887, 7.684], [8.64, 0.804, 11.975], [0.24, 6.236, 8.078], [2.949, 3.075, 7.073], [9.174, 3.035, 7.814], [0.988, 7.881, 5.845], [6.852, 4.966, 10.944], [10.071, 3.988, 12.744], [4.939, 6.402, 5.187], [7.831, 2.153, 5.757], [9.192, 1.797, 10.867], [0.122, 6.34, 9.678], [4.55, 7.909, 7.267], [4.899, 2.149, 9.822], [6.599, 3.22, 7.814], [0.977, 0.293, 7.729], [2.572, 4.368, 7.947], [1.973, 4.404, 16.679], [0.059, 10.447, 9.007], [0.485, 6.254, 11.252], [7.415, 8.977, 10.293], [10.41, 6.859, 5.125], [5.352, 8.556, 11.948], [3.802, 6.824, 6.302], [7.944, 2.267, 9.952], [9.294, 2.764, 6.191], [7.793, 4.8, 9.608], [5.089, 1.95, 5.919], [6.371, 7.886, 10.87], [2.999, 4.009, 9.457], [7.906, 3.385, 8.792], [10.01, 3.011, 11.513], [3.947, 0.714, 7.82], [0.428, 10.084, 12.72], [9.305, 6.053, 7.342], [10.342, 1.262, 9.878], [6.349, 5.993, 7.297], [1.875, 5.497, 11.52], [4.221, 3.495, 10.411], [7.565, 9.588, 8.791], [6.233, 4.165, 5.36], [0.624, 7.688, 11.916], [6.339, 5.727, 5.69], [6.504, 0.295, 8.565], [4.995, 0.729, 9.051], [1.139, 9.174, 11.611], [2.498, 0.951, 5.675], [7.126, 8.416, 7.772], [6.422, 2.822, 6.228], [9.533, 4.225, 5.465], [9.828, 5.483, 12.121], [5.612, 7.255, 9.584], [3.653, 3.271, 11.922], [4.486, 10.111, 10.096], [5.906, 7.376, 8.002], [2.202, 10.064, 19.362], [9.13, 8.63, 19.248], [9.341, 0.122, 18.343], [9.283, 6.851, 23.255], [5.729, 8.649, 19.34], [2.279, 8.105, 21.67], [2.67, 10.18, 17.406], [2.282, 0.131, 21.865], [4.032, 9.517, 22.154], [5.782, 8.105, 21.672], [5.863, 2.016, 19.686], [0.535, 5.701, 23.678], [4.032, 2.894, 23.625], [9.282, 5.379, 21.869], [0.532, 8.141, 23.627], [5.78, 2.855, 21.669], [7.528, 2.893, 23.625], [7.531, 8.144, 23.63], [4.033, 0.454, 23.679], [7.038, 0.271, 13.899], [2.358, 8.031, 18.579], [7.663, 1.518, 20.106], [4.032, 4.266, 22.154], [0.532, 9.516, 22.157], [7.989, 2.934, 16.081], [7.78, 4.418, 19.983], [0.533, 2.893, 23.623], [7.531, 0.454, 23.684], [2.282, 2.856, 21.669], [9.38, 2.759, 18.166], [3.73, 1.569, 19.141], [4.033, 5.704, 23.681], [9.622, 6.668, 19.137], [9.281, 8.105, 21.672], [5.784, 0.13, 21.865], [7.794, 7.088, 13.89], [4.767, 6.853, 19.371], [5.781, 5.38, 21.866], [4.954, 10.196, 15.411], [7.532, 9.516, 22.159], [4.041, 6.067, 13.481], [2.284, 6.851, 23.252], [9.602, 1.737, 19.822], [1.118, 1.348, 19.614], [6.628, 8.981, 16.211], [9.281, 0.129, 21.87], [9.446, 6.288, 14.743], [5.783, 1.601, 23.252], [8.248, 8.638, 15.118], [9.282, 1.602, 23.254], [5.782, 6.851, 23.255], [7.53, 5.704, 23.679], [3.716, 4.295, 20.051], [2.712, 4.6, 13.006], [5.956, 7.446, 14.967], [0.533, 0.454, 23.679], [2.283, 1.603, 23.252], [7.412, 8.292, 17.92], [10.846, 4.006, 19.905], [2.964, 6.408, 19.565], [7.531, 4.267, 22.154], [0.412, 9.341, 20.035], [0.533, 4.267, 22.153], [3.974, 9.482, 20.116], [4.834, 8.849, 17.47], [7.32, 4.055, 12.126], [2.314, 3.042, 19.282], [2.285, 5.381, 21.862], [9.066, 10.083, 13.454], [4.028, 8.145, 23.624], [9.281, 2.855, 21.67], [4.448, 0.563, 17.275], [3.158, 7.621, 15.957], [7.535, 9.214, 20.167], [5.782, 0.233, 18.78], [6.056, 2.968, 17.97], [4.483, 0.483, 12.633], [9.01, 3.594, 13.931], [2.775, 4.847, 15.327], [2.27, 5.291, 18.042], [2.257, 2.93, 17.27], [6.138, 2.895, 14.17], [5.122, 5.112, 16.45], [0.969, 3.889, 13.53], [8.773, 1.241, 16.795], [9.631, 0.65, 15.333], [8.456, 8.395, 12.646], [7.339, 3.825, 13.622], [6.091, 3.547, 16.144], [8.331, 5.159, 17.286], [5.468, 1.04, 14.132], [4.738, 2.116, 15.918], [4.289, 6.419, 15.251], [3.165, 8.544, 17.262], [7.137, 0.441, 16.611], [9.147, 4.699, 15.588], [9.19, 4.85, 18.95]]}, "run_times": ["melt and quench of 2 cells with the learned potential PET-MAD, 64 runs (169 atoms): 3,645 to 6,798 s each on 4 vCPUs (AMD EPYC).", "r²SCAN relaxation, 128 runs (169 atoms): 113 to 1,267 s each on 16 vCPUs (AMD EPYC, Intel Xeon).", "HSE06 single point, 4 runs (169 atoms): 490 to 841 s each on 16 vCPUs (AMD EPYC, Intel Xeon)."]}